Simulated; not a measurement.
{"material": "amorphous Si₆₆B₂₃Al₆Zr₅ oxynitride with 40% N", "family": "silicate glasses and oxynitrides", "design": {"base": "Si", "second": "B", "second_percent": 23, "third": "Al", "third_percent": 6, "fourth": "Zr", "fourth_percent": 5, "nitrogen": 40}, "nominal_atomic_percent": {"Al": 2.36, "B": 9.03, "N": 24.29, "O": 36.43, "Si": 25.92, "Zr": 1.96}, "method": "The learned potential PET-MAD-S 1.6 cooled 6 melts of about 100 atoms (starting temperature 3800 to 4300 K) at 100 to 120 K/ps, with its pressure corrected to DFT's, to 45% of their starting temperature, and then to 300 K in a few ps. r²SCAN+rVV10 then relaxed each glass's atoms and volume at 0 K. Springs kept the hot anions from pairing. So fast a quench leaves more disorder than a real glass has, and the composition may really crystallise or unmix. VASP then calculated the cells in r²SCAN+rVV10 at one k-point, without spin. A cell counts as relaxed if no force is over 0.15 eV/Å. A learned potential proposes how the ions follow a strain or a field, and directions in which it slides are pinned. That can leave one cell's modulus a fifth too high. The moduli are Voigt's averages, an upper bound. Neighbours are counted within 1.32 times the cation's usual distance to its three nearest anions, and their means are over the cations. The mean bond length averages each kind of bond's median. The formation energy is from the elements' crystals and molecules, whose runs had their own cutoff and k-meshes, with no correction. The electrons' responses are plain r²SCAN's. The spectrum is of independent electrons on a finer mesh, with the empty bands raised by HSE06's shift. Tauc's line is fitted where α is 30,000 to 200,000 per cm, and no gap is given where it ends well below the cells' lowest transitions. The index is at 633 nm, from ε∞ in a finite field, with that spectrum's dispersion.", "check_against_measurements": {"summary": "Against measurements on dense films and bulk glasses of oxides and oxynitrides, this method's mean error, and its root-mean-square error in a change, were: density 1% low and 5% (45 cases); Young's modulus 18% low and 21% (29 cases); index 1% high and 3% (34 cases); dielectric constant κ 3% low and 37% (76 cases); Tauc gap 13% low and 23% (31 cases, and 1 with no value). Over amorphous materials of all sorts, they were 1% high and 2% for 50 bond lengths, and 1% high and 13% for 53 coordination numbers. No formation energy or thermal conductivity was compared.", "properties": {"density": {"bar": "met", "least_change_taken_as_resolved": "12%"}, "Young's modulus": {"bar": "missed, with an error in a change of 21% (23% among films), against a bar of 11% and 64% for predicting no change", "least_change_taken_as_resolved": "26%"}, "refractive index": {"bar": "missed, with an error in a change of 4.1% among films, against a bar of 3.5% and 19% for predicting no change", "least_change_taken_as_resolved": "7%"}, "dielectric constant κ": {"bar": "missed, with an error in a change of 37% (45% among films), against a bar of 15% and 90% for predicting no change", "least_change_taken_as_resolved": "57%"}, "Tauc gap": {"bar": "missed, with an error in a change of 23%, against a bar of 9% and 39% for predicting no change", "least_change_taken_as_resolved": "26%"}, "mean bond length": {"bar": "missed, with an error in a change of 2.7% among films, against a bar of 2% and 22% for predicting no change", "least_change_taken_as_resolved": "4%"}, "mean coordination number": {"bar": "missed, with an error in a change of 13% (15% among films), against a bar of 10% and 69% for predicting no change", "least_change_taken_as_resolved": "17%"}}}, "caution": "Some of these results are doubtful; see the notes after them.", "density_g_per_cm3": {"mean": 2.747, "standard_error": 0.058, "cells": 6}, "youngs_modulus_gpa": {"mean": 126.103, "standard_error": 7.524, "cells": 6}, "refractive_index": {"mean": 1.752, "standard_error": 0.023, "cells": 4}, "static_dielectric_constant": {"mean": 6.385, "standard_error": 0.288, "cells": 4}, "tauc_gap_ev": {"mean": 4.797, "standard_error": 0.208, "cells": 4}, "mean_coordination": {"mean": 3.847, "standard_error": 0.024, "cells": 6}, "mean_bond_length_angstrom": {"mean": 1.67, "standard_error": 0.002, "cells": 6}, "formation_energy_ev_per_atom": {"mean": -2.09, "standard_error": 0.008, "cells": 6}, "reuss_lower_bound_on_youngs_modulus_gpa": 117.26, "neighbours": {"Al": {"N": {"number": 2.214, "median_distance_angstrom": 1.868}, "O": {"number": 2.143, "median_distance_angstrom": 1.822}}, "B": {"N": {"number": 1.611, "median_distance_angstrom": 1.458}, "O": {"number": 1.352, "median_distance_angstrom": 1.372}}, "N": {"Al": {"number": 0.212, "median_distance_angstrom": 1.868}, "B": {"number": 0.596, "median_distance_angstrom": 1.458}, "Si": {"number": 2.055, "median_distance_angstrom": 1.724}, "Zr": {"number": 0.13, "median_distance_angstrom": 2.158}}, "O": {"Al": {"number": 0.137, "median_distance_angstrom": 1.822}, "B": {"number": 0.333, "median_distance_angstrom": 1.372}, "Si": {"number": 1.479, "median_distance_angstrom": 1.632}, "Zr": {"number": 0.201, "median_distance_angstrom": 2.043}}, "Si": {"N": {"number": 1.923, "median_distance_angstrom": 1.724}, "O": {"number": 2.077, "median_distance_angstrom": 1.632}}, "Zr": {"N": {"number": 1.583, "median_distance_angstrom": 2.158}, "O": {"number": 3.667, "median_distance_angstrom": 2.043}}}, "spectrum": {"note": "Near and below the gap it includes the defect states that so fast a quench leaves.", "photon_energy_ev": [3.8, 4.3, 4.8, 5.3, 5.8, 6.3, 6.8, 7.3, 7.8], "epsilon_2": [0.002, 0.031, 0.08, 0.154, 0.252, 0.447, 0.808, 1.2, 1.51]}, "notes_on_the_results": {"known_limit": "Over the 6 cells of amorphous Si₆₆B₂₃Al₆Zr₅ oxynitride with 40% N, 3 of the 54 B atoms have only two neighbours. The learned potential's fast quench often leaves such atoms, so boron's coordination here, and the properties that depend on it, needn't be a real glass's.", "remarks": ["HSE06's highest filled and lowest empty levels at Γ, which may be a defect's, lie 3.81, 4.08, 4.16, 4.15 eV apart in the cells. It puts the six levels on each side of the gap 1.02 eV further apart, on average, than r²SCAN does.", "Tauc's line is fitted to the cells' mean r²SCAN spectrum of independent electrons, raised by that much, where α is 30,000 to 200,000 cm⁻¹. α first reaches 10,000 cm⁻¹ at 4.80 eV and 100,000 cm⁻¹ at 6.60 eV.", "The cells' own indices are 1.714, 1.792, 1.789, 1.709, and those cells' mean density is 2.748 g/cm³."]}, "run_times": ["melt and quench on the learned potential PET-MAD-S 1.6 (with VASP's single points, to correct its pressure), 6 runs (97 to 102 atoms): 5,205 to 14,040 s each on 4 vCPUs (AMD EPYC).", "r²SCAN+rVV10 relaxation in VASP, 6 runs (97 to 102 atoms): 360 to 554 s each on 16 vCPUs (AMD EPYC, Intel Xeon).", "r²SCAN response to a field in VASP, 4 runs (97 to 102 atoms): 995 to 1,760 s each on 16 vCPUs (AMD EPYC, Intel Xeon).", "r²SCAN+rVV10 force constants in VASP, 4 runs (97 to 102 atoms): 541 to 752 s each on 16 vCPUs (AMD EPYC).", "r²SCAN+rVV10 elastic constants in VASP, 6 runs (97 to 102 atoms): 755 to 1,125 s each on 16 vCPUs (AMD EPYC).", "HSE06 levels in VASP, 4 runs (97 to 102 atoms): 113 to 187 s each on 16 vCPUs (AMD EPYC, Intel Xeon).", "r²SCAN optical spectrum in VASP, 4 runs (97 to 102 atoms): 351 to 695 s each on 16 vCPUs (AMD EPYC)."]}